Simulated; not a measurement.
{"formula": "La4CuIn3", "space_group": "P4/mmm", "property": "relaxed structure and formation energy", "method": {"name": "r²SCAN", "program": "dft", "known_error": "On alloys and other crystals with few anions or none in our tests, it missed measured formation enthalpies by 0.05 eV per atom and volumes by 1.5% on average. Its competing phases and elements may have used any of our builds. Put on one zero, their energies agreed within 0.13 meV per atom in nine of ten, but about one magnetic run in fifty ended in another state."}, "notes": ["A learned potential took the relaxation's first steps, and DFT finished it. No distortion of lower symmetry was looked for, except any that an order of spins or orbitals brings, so the crystal may be unstable against one.", "The hull is built from a list of measured and predicted phases of these elements, in the same method. Most of those were relaxed by a learned potential and then loosely by DFT, which in a few left the potential's cell as it was.", "In our tests the cohesive energies of 22 transition metals missed by 0.4 eV per atom on average, and a compound carries its elements' errors in proportion.", "The states at the Fermi level are averaged over about 0.1 eV.", "A label such as La1 counts that element's sites, in the structure's order.", "The formation energy is relative to double hcp La, fcc Cu and tetragonal In.", "Our list of phases has no other structure of this formula, so none was compared."], "caution": "Some of these results are doubtful; see the notes after them.", "structure": {"cell": {"a": 3.73, "c": 16.763}, "sites": [["La", "2g", 0, 0, 0.1044], ["La", "2g", 0, 0, 0.3679], ["Cu", "1c", 0.5, 0.5, 0], ["In", "1d", 0.5, 0.5, 0.5], ["In", "2h", 0.5, 0.5, 0.2351]], "relaxed_in": "r²SCAN", "before_relaxation": {"source": "a calculated one from the Alexandria database", "space_group": "P4/mmm", "cell": {"a": 3.728, "c": 16.849}, "sites": [["La", "2g", 0, 0, 0.1053], ["La", "2g", 0, 0, 0.3685], ["Cu", "1c", 0.5, 0.5, 0], ["In", "1d", 0.5, 0.5, 0.5], ["In", "2h", 0.5, 0.5, 0.236]]}}, "values": {"formation_energy_eV_per_atom": -0.501, "energy_above_hull_meV_per_atom": 43, "cohesive_energy_eV_per_atom": 3.85, "band_gap_eV": 0.0, "states_at_fermi_level_per_eV_per_atom": 0.89, "unenhanced_sommerfeld_coefficient_mJ_per_K2_per_mol_of_atoms": 2.1, "density_g_per_cm3": 6.86, "volume_Å3_per_atom": 29.15, "magnetic_order": "ferromagnetic", "kind_of_order_is_decided_in_this_method": false, "net_moment_μB_per_formula_unit": 0.2, "dimensions_of_bonding": 3, "is_polar": false, "nearest_neighbours_Å": {"La–Cu": 3.16, "La–In": 3.43}, "neighbours": {"La1": "4 Cu at 3.16 Å, 4 In at 3.43 Å and 5 La (1 at 3.50 and 4 at 3.73 Å)", "La2": "8 In (4 at 3.44 and 4 at 3.45 Å) and 4 La at 3.73 Å [cuboctahedron]", "Cu": "8 La at 3.16 Å [cube]", "In1": "8 La at 3.44 Å and 4 In at 3.73 Å [cuboctahedron]", "In2": "8 La (4 at 3.43 and 4 at 3.45 Å) and 4 In at 3.73 Å"}, "shortest_distances_of_other_pairs_Å": {"Cu–Cu": 3.73, "Cu–In": 3.94}, "lowest_mixture_of_other_formulas": [{"formula": "LaIn", "space_group": "I4/mmm", "share_of_atoms": 0.562, "formation_energy_eV_per_atom": -0.66, "structure_is_from": "our own calculations"}, {"formula": "La5In3", "space_group": "I4/mcm", "share_of_atoms": 0.25, "formation_energy_eV_per_atom": -0.547, "structure_is_by_analogy": true}, {"formula": "LaCu2", "space_group": "P6/mmm", "share_of_atoms": 0.188, "formation_energy_eV_per_atom": -0.195, "structure_is_from": "the Materials Project"}], "energy_above_that_mixture_meV_per_atom": 43}, "notes_on_the_results": {"notes": ["The relaxed crystal is itself among the listed phases, one from Alexandria.", "The magnetic order is undecided, since the lowest states are too close to rank with confidence. DFT often gives a metal weak moments that the real one lacks, so this one's may not be real."]}, "run_times": {"relaxation_and_ground_state": ["The learned potential PET-MAD, first guess at the structure, which DFT may not use (8 atoms): 11 s on 4 vCPUs (AMD EPYC).", "r²SCAN single point, 7 runs (8 atoms): from 11 s (196 k-points, light settings) to 76 s (50 k-points, spin-polarised) on 4 vCPUs (AMD EPYC), summing to 3.7 min.", "r²SCAN single point, 5 runs (spin-polarised): from 13 s (16 atoms, 100 k-points, light settings) to 39 s (16 atoms, 128 k-points, light settings) on 16 vCPUs (AMD EPYC), summing to 1.9 min.", "r²SCAN relaxation, 2 runs (8 atoms, 200 k-points, spin-polarised, 6 steps): 28 to 33 s each on 16 vCPUs (AMD EPYC).", "r²SCAN single point with band energies (8 atoms, 507 k-points, bands at 124 k-points, spin-polarised): 29 s on 16 vCPUs (AMD EPYC).", "Together these used 71 vCPU-minutes."]}}